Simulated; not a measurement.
{"formula": "FeNi", "space_group": "I4_1/amd", "property": "relaxed structure and formation energy", "method": {"name": "r²SCAN", "program": "dft", "known_error": "On magnetic metals in our tests, it missed measured formation enthalpies by 0.08 eV per atom and volumes by 2% on average. Its competing phases and elements may have used any of our builds. Put on one zero, their energies agreed within 0.13 meV per atom in nine of ten, but about one magnetic run in fifty ended in another state."}, "notes": ["A learned potential took the relaxation's first steps, and DFT finished it. No distortion of lower symmetry was looked for, except any that an order of spins or orbitals brings, so the crystal may be unstable against one.", "The hull is built from a list of measured and predicted phases of these elements, in the same method. Most of those were relaxed by a learned potential and then loosely by DFT, which in a few left the potential's cell as it was.", "In our tests the cohesive energies of 22 transition metals missed by 0.4 eV per atom on average, and a compound carries its elements' errors in proportion.", "The states at the Fermi level are averaged over about 0.1 eV.", "The formation energy is relative to ferromagnetic bcc Fe and ferromagnetic fcc Ni.", "r²SCAN puts the magnetic metals Cr, Fe and Co too low in energy beside many of their compounds, so one that has been made can seem unstable, most of all where that element is among its competing phases. In our tests, the formation energies of CoSb, Co₂P, Zr₂Co, HfCo₂, FeGe, FeSi and Cr₃Si lay about 0.1 to 0.2 eV per atom above measured ones, but those of Pt's alloys with Cr or Fe (CrPt₃, FePt, FePt₃ and Fe₃Pt) lay about as far below.", "r²SCAN can give a metal moments that are too large, or that the real one lacks, and can choose the wrong order."], "values": {"formation_energy_eV_per_atom": -0.057, "energy_above_hull_meV_per_atom": 47, "cohesive_energy_eV_per_atom": 4.72, "band_gap_eV": 0.0, "states_at_fermi_level_per_eV_per_atom": 0.83, "unenhanced_sommerfeld_coefficient_mJ_per_K2_per_mol_of_atoms": 1.95, "density_g_per_cm3": 8.44, "volume_Å3_per_atom": 11.27, "magnetic_order": "ferromagnetic", "kind_of_order_is_decided_in_this_method": true, "net_moment_μB_per_formula_unit": 3.68, "dimensions_of_bonding": 3, "is_polar": false, "nearest_neighbours_Å": {"Fe–Ni": 2.48}, "neighbours": {"Fe": "8 Ni (4 at 2.48 and 4 at 2.54 Å) and 4 Fe at 2.54 Å [cuboctahedron]", "Ni": "8 Fe (4 at 2.48 and 4 at 2.54 Å) and 4 Ni at 2.54 Å [cuboctahedron]"}, "lowest_mixture_of_other_formulas": [{"formula": "FeNi3", "space_group": "Pm-3m", "share_of_atoms": 0.609, "formation_energy_eV_per_atom": -0.13, "structure_is_from": "the Materials Project"}, {"formula": "Fe8Ni", "space_group": "I4/mmm", "share_of_atoms": 0.391, "formation_energy_eV_per_atom": -0.044, "structure_is_from": "Alexandria"}], "energy_above_that_mixture_meV_per_atom": 39}, "measured": ["Measured on FeNi (tetrataenite, P4/mmm): density 8.275 g/cm³ (calculated from cell).", "Measured on FeNi (tetrataenite, P4/mmm): density 8.28 g/cm³.", "Measured on Fe0.5Ni0.5 (alloy, Fm-3m): saturation moment per atom 1.56 μB (single crystal, 300 K, disordered, volume magnetization).", "Measured on Fe0.5Ni0.5 (alloy, Fm-3m): saturation moment per atom 1.65 μB (magnetisation).", "Measured on Fe0.5Ni0.5 (alloy, Fm-3m): saturation moment per atom 1.69 μB (experimental value quoted from Swartzendruber et al.).", "Measured on FeNi (P4/mmm): volume 11.49 Å³/atom (diffraction)."], "structure": {"origin_choice": 2, "cell": {"a": 3.508, "c": 7.328}, "sites": [["Fe", "4a", 0, 0.75, 0.125], ["Ni", "4b", 0, 0.25, 0.375]], "relaxed_in": "r²SCAN", "before_relaxation": {"source": "a calculated one from the Alexandria database", "space_group": "I4_1/amd", "origin_choice": 2, "cell": {"a": 3.559, "c": 7.179}, "sites": [["Fe", "4a", 0, 0.75, 0.125], ["Ni", "4b", 0, 0.25, 0.375]]}}, "notes_on_the_results": {"notes": ["The crystal lies 47 meV per atom above another structure of this formula, a measured one (COD 9010017) in space group P4/mmm. That structure has a formation energy of −0.105 eV per atom and 11.2 Å³ per atom, and is listed with 2 atoms in its primitive cell. On its own mesh of k-points, that structure's gap is zero in r²SCAN."]}, "run_times": {"relaxation_and_ground_state": ["The learned potential PET-OMat, first guess at the structure, which DFT may not use (4 atoms): 8 s on 4 vCPUs (AMD EPYC).", "r²SCAN single point, 7 runs: from 5 s (4 atoms, 200 k-points, spin-polarised) to 23 s (8 atoms, 486 k-points, spin-polarised, light settings) on 4 vCPUs (Intel Xeon), summing to 90 s.", "r²SCAN single point, 8 runs (spin-polarised): from 6 s (8 atoms, 512 k-points, light settings) to 12 s (8 atoms, 1,080 k-points) on 16 vCPUs, summing to 77 s.", "r²SCAN relaxation, 2 runs (4 atoms, 864 k-points, spin-polarised): 16 s (6 steps) and 26 s (7 steps) on 4 vCPUs (Intel Xeon).", "r²SCAN relaxation, 2 runs (spin-polarised): 10 s (4 atoms, 4,800 k-points, 7 steps) and 37 s (8 atoms, 480 k-points, 10 steps) on 16 vCPUs.", "r²SCAN single point with band energies (4 atoms, 4,800 k-points, bands at 392 k-points, spin-polarised): 8 s on 16 vCPUs (AMD EPYC).", "Together these used 45 vCPU-minutes."]}}